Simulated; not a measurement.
{"material": "amorphous Hf₀.₇B₀.₃O₁.₅₉N₀.₁₈ on GaN", "family": "amorphous insulators on GaN and silicon carbide", "design": {"channel": "GaN", "host": "Hf", "guest": "B", "share": 0.3, "nitrogen": 0.1}, "what": "one periodic stack of amorphous Hf₀.₇B₀.₃O₁.₅₉N₀.₁₈ and GaN(0001), with two interfaces", "formula": "Ga120Hf28B12H18N128O71", "method": "Quenched from the melt with the learned potential PET-MAD, and partly relaxed in r²SCAN with the channel's inner planes held. The barriers use this stack's line-up, HSE06 edges for the channel, and dielectric-dependent PBE0 edges for the vibrating glass. The channel is two mirrored halves, whose backs are capped with hydrogen and face each other across a gap.", "check_against_measurements": {"summary": "Barriers for holes were compared with 18 photoemission values from three groups, mostly of simple oxides on GaN. A change of insulator within one group's values was 0.63 eV off, against 1.03 eV for predicting no change, but among the metal oxides alone it was hardly better than predicting no change. Barriers for electrons failed the same check (1.6 eV off, no better than no change), and oxynitrides, the interface's own dipole and the other properties are unchecked.", "properties": {"barrier for holes": {"bar": "missed, with an error in a change of 0.63 eV, where 0.5 was allowed and predicting no change gives 1.03", "least_change_taken_as_resolved": "0.65 eV"}}, "failed": {"barrier for electrons": "an error in a change of 1.63 eV, against a bar of 0.50 and 1.60 for predicting no change"}}, "known_limit": "Against 12 measured cases on GaN and SiC, ten of this method's conduction edges were within about 0.8 eV, as often high as low. MgO's was about 3 eV too low, and that of an oxide of Al and Ti 1.5 eV too high. So a change in the barrier for electrons between insulators was no better than predicting none.", "caveats": ["By our own rule, a cell is partly crystallised if its cations' strongest Bragg peak is over half a perfect crystal's. Glassy ones have 0.15 to 0.4 of it, and some lie between.", "The hybrid's gaps of these glasses can miss those of real films by about 2 eV either way. Silica's is 9.9 eV against a measured 8.9 (Afanas'ev and Stesmans, 2000), and MgO's barriers on GaN are 2.3 eV for holes and 0.1 for electrons, against a measured 1.2 and 2.8 (Supardan and colleagues, 2019)."], "against_photoemission": "This very pair wasn't compared. In the check's HfO₂ on GaN, the barrier for holes is 0.31 eV above the median of 2 series of measurements (whose values span 1.3 eV). Nitrogen moves the valence edge, and this design may miss by another amount.", "quench_ps": 13.8, "partly_crystallised": false, "strongest_bragg_peak_of_the_cations": 0.189, "barriers_ev": {"electrons": 2.03, "holes": 0.52}, "r2scan_gap_at_one_k_point_ev": 1.32, "largest_force_left_ev_angstrom": 0.039, "structure_from_learned_potential": {"lattice_angstrom": [[9.567, 5.524, 0.0], [-9.567, 5.524, 0.0], [0.0, 0.0, 44.057]], "sites_fractional": [["Ga", 0.9993, 0.5045, 0.6383], ["Ga", 0.1754, 0.8431, 0.6383], ["Ga", 0.9968, 0.9959, 0.6355], ["Ga", 0.1685, 0.3326, 0.6284], ["Ga", 0.3353, 0.6629, 0.6374], ["Ga", 0.3385, 0.1676, 0.6348], ["Ga", 0.5045, 0.5064, 0.6393], ["Ga", 0.6624, 0.8352, 0.637], ["Ga", 0.5067, 0.0005, 0.6376], ["Ga", 0.6704, 0.3266, 0.6397], ["Ga", 0.8244, 0.6614, 0.634], ["Ga", 0.8363, 0.1614, 0.6362], ["N", 0.1681, 0.6692, 0.6249], ["N", 0.341, 0.002, 0.6213], ["N", 0.1666, 0.164, 0.6215], ["N", 0.3363, 0.4971, 0.6211], ["N", 0.4948, 0.8301, 0.6218], ["N", 0.508, 0.3386, 0.6244], ["N", 0.6643, 0.6713, 0.6213], ["N", 0.8322, 0.9973, 0.6211], ["N", 0.6741, 0.1674, 0.6218], ["N", 0.8313, 0.4956, 0.6225], ["N", 1.0, 0.8292, 0.6234], ["N", 0.0014, 0.3365, 0.6231], ["Ga", 0.1672, 0.6675, 0.5791], ["Ga", 0.3348, 0.9994, 0.5777], ["Ga", 0.1668, 0.1647, 0.5766], ["Ga", 0.3363, 0.5019, 0.5769], ["Ga", 0.4995, 0.8335, 0.578], ["Ga", 0.5026, 0.3354, 0.579], ["Ga", 0.6658, 0.6677, 0.5776], ["Ga", 0.8323, 0.9991, 0.5774], ["Ga", 0.6669, 0.1668, 0.578], ["Ga", 0.8323, 0.4982, 0.5781], ["Ga", 0.0005, 0.8324, 0.5782], ["Ga", 0.9981, 0.3339, 0.5773], ["N", 0.0, 0.5, 0.5634], ["N", 0.1667, 0.8333, 0.5634], ["N", 0.0, 0.0, 0.5634], ["N", 0.1667, 0.3333, 0.5634], ["N", 0.3333, 0.6667, 0.5634], ["N", 0.3333, 0.1667, 0.5634], ["N", 0.5, 0.5, 0.5634], ["N", 0.6667, 0.8333, 0.5634], ["N", 0.5, 0.0, 0.5634], ["N", 0.6667, 0.3333, 0.5634], ["N", 0.8333, 0.6667, 0.5634], ["N", 0.8333, 0.1667, 0.5634], ["Ga", 0.0, 0.5, 0.5189], ["Ga", 0.1667, 0.8333, 0.5189], ["Ga", 0.0, 0.0, 0.5189], ["Ga", 0.1667, 0.3333, 0.5189], ["Ga", 0.3333, 0.6667, 0.5189], ["Ga", 0.3333, 0.1667, 0.5189], ["Ga", 0.5, 0.5, 0.5189], ["Ga", 0.6667, 0.8333, 0.5189], ["Ga", 0.5, 0.0, 0.5189], ["Ga", 0.6667, 0.3333, 0.5189], ["Ga", 0.8333, 0.6667, 0.5189], ["Ga", 0.8333, 0.1667, 0.5189], ["N", 0.1667, 0.6667, 0.5044], ["N", 0.3333, 1.0, 0.5044], ["N", 0.1667, 0.1667, 0.5044], ["N", 0.3333, 0.5, 0.5044], ["N", 0.5, 0.8333, 0.5044], ["N", 0.5, 0.3333, 0.5044], ["N", 0.6667, 0.6667, 0.5044], ["N", 0.8333, 1.0, 0.5044], ["N", 0.6667, 0.1667, 0.5044], ["N", 0.8333, 0.5, 0.5044], ["N", 0.0, 0.8333, 0.5044], ["N", 1.0, 0.3333, 0.5044], ["Ga", 0.1667, 0.6667, 0.46], ["Ga", 0.3333, 1.0, 0.46], ["Ga", 0.1667, 0.1667, 0.46], ["Ga", 0.3333, 0.5, 0.46], ["Ga", 0.5, 0.8333, 0.46], ["Ga", 0.5, 0.3333, 0.46], ["Ga", 0.6667, 0.6667, 0.46], ["Ga", 0.8333, 1.0, 0.46], ["Ga", 0.6667, 0.1667, 0.46], ["Ga", 0.8333, 0.5, 0.46], ["Ga", 0.0, 0.8333, 0.46], ["Ga", 1.0, 0.3333, 0.46], ["N", 0.0, 0.5, 0.4455], ["N", 0.1667, 0.8333, 0.4455], ["N", 0.0, 0.0, 0.4455], ["N", 0.1667, 0.3333, 0.4455], ["N", 0.3333, 0.6667, 0.4455], ["N", 0.3333, 0.1667, 0.4455], ["N", 0.5, 0.5, 0.4455], ["N", 0.6667, 0.8333, 0.4455], ["N", 0.5, 0.0, 0.4455], ["N", 0.6667, 0.3333, 0.4455], ["N", 0.8333, 0.6667, 0.4455], ["N", 0.8333, 0.1667, 0.4455], ["Ga", 0.0, 0.5, 0.401], ["Ga", 0.1667, 0.8333, 0.401], ["Ga", 0.0, 0.0, 0.401], ["Ga", 0.1667, 0.3333, 0.401], ["Ga", 0.3333, 0.6667, 0.401], ["Ga", 0.3333, 0.1667, 0.401], ["Ga", 0.5, 0.5, 0.401], ["Ga", 0.6667, 0.8333, 0.401], ["Ga", 0.5, 0.0, 0.401], ["Ga", 0.6667, 0.3333, 0.401], ["Ga", 0.8333, 0.6667, 0.401], ["Ga", 0.8333, 0.1667, 0.401], ["N", 0.1667, 0.6667, 0.3865], ["N", 0.3333, 1.0, 0.3865], ["N", 0.1667, 0.1667, 0.3865], ["N", 0.3333, 0.5, 0.3865], ["N", 0.5, 0.8333, 0.3865], ["N", 0.5, 0.3333, 0.3865], ["N", 0.6667, 0.6667, 0.3865], ["N", 0.8333, 1.0, 0.3865], ["N", 0.6667, 0.1667, 0.3865], ["N", 0.8333, 0.5, 0.3865], ["N", 0.0, 0.8333, 0.3865], ["N", 1.0, 0.3333, 0.3865], ["H", 0.3333, 1.0, 0.3634], ["H", 0.1667, 0.1667, 0.3634], ["H", 0.3333, 0.5, 0.3634], ["H", 0.5, 0.8333, 0.3634], ["H", 0.6667, 0.6667, 0.3634], ["H", 0.6667, 0.1667, 0.3634], ["H", 0.8333, 0.5, 0.3634], ["H", 0.0, 0.8333, 0.3634], ["H", 1.0, 0.3333, 0.3634], ["Ga", 0.9994, 0.4929, 0.9977], ["Ga", 0.16, 0.8296, 0.0014], ["Ga", 0.9926, 0.9976, 0.0023], ["Ga", 0.1628, 0.3292, 0.0006], ["Ga", 0.3319, 0.6638, 0.9992], ["Ga", 0.3307, 0.1599, 0.004], ["Ga", 0.493, 0.4918, 0.9999], ["Ga", 0.6593, 0.8285, 0.9975], ["Ga", 0.4942, 0.9965, 0.9998], ["Ga", 0.6598, 0.327, 0.0018], ["Ga", 0.8246, 0.6567, 0.0015], ["Ga", 0.8262, 0.1634, 0.0005], ["N", 0.1628, 0.6629, 0.0133], ["N", 0.3279, 0.9915, 0.016], ["N", 0.1619, 0.1618, 0.0153], ["N", 0.3297, 0.4962, 0.0145], ["N", 0.4974, 0.8321, 0.0141], ["N", 0.4961, 0.3298, 0.0164], ["N", 0.6596, 0.662, 0.0134], ["N", 0.8243, 0.9953, 0.0146], ["N", 0.6603, 0.1615, 0.0152], ["N", 0.8325, 0.4941, 0.0139], ["N", 0.9911, 0.8271, 0.0147], ["N", 0.9954, 0.3268, 0.0146], ["Ga", 0.1664, 0.6657, 0.0582], ["Ga", 0.3333, 0.9985, 0.0598], ["Ga", 0.1659, 0.1665, 0.0595], ["Ga", 0.3332, 0.4998, 0.0588], ["Ga", 0.5001, 0.8334, 0.0584], ["Ga", 0.5001, 0.3337, 0.0599], ["Ga", 0.6654, 0.6667, 0.0585], ["Ga", 0.8312, 0.9992, 0.0589], ["Ga", 0.6658, 0.1656, 0.0592], ["Ga", 0.8342, 0.4992, 0.0587], ["Ga", 0.9991, 0.8326, 0.0593], ["Ga", 0.9994, 0.3326, 0.0588], ["N", 0.0, 0.5, 0.0735], ["N", 0.1667, 0.8333, 0.0735], ["N", 0.0, 0.0, 0.0735], ["N", 0.1667, 0.3333, 0.0735], ["N", 0.3333, 0.6667, 0.0735], ["N", 0.3333, 0.1667, 0.0735], ["N", 0.5, 0.5, 0.0735], ["N", 0.6667, 0.8333, 0.0735], ["N", 0.5, 0.0, 0.0735], ["N", 0.6667, 0.3333, 0.0735], ["N", 0.8333, 0.6667, 0.0735], ["N", 0.8333, 0.1667, 0.0735], ["Ga", 0.0, 0.5, 0.1179], ["Ga", 0.1667, 0.8333, 0.1179], ["Ga", 0.0, 0.0, 0.1179], ["Ga", 0.1667, 0.3333, 0.1179], ["Ga", 0.3333, 0.6667, 0.1179], ["Ga", 0.3333, 0.1667, 0.1179], ["Ga", 0.5, 0.5, 0.1179], ["Ga", 0.6667, 0.8333, 0.1179], ["Ga", 0.5, 0.0, 0.1179], ["Ga", 0.6667, 0.3333, 0.1179], ["Ga", 0.8333, 0.6667, 0.1179], ["Ga", 0.8333, 0.1667, 0.1179], ["N", 0.1667, 0.6667, 0.1324], ["N", 0.3333, 1.0, 0.1324], ["N", 0.1667, 0.1667, 0.1324], ["N", 0.3333, 0.5, 0.1324], ["N", 0.5, 0.8333, 0.1324], ["N", 0.5, 0.3333, 0.1324], ["N", 0.6667, 0.6667, 0.1324], ["N", 0.8333, 1.0, 0.1324], ["N", 0.6667, 0.1667, 0.1324], ["N", 0.8333, 0.5, 0.1324], ["N", 0.0, 0.8333, 0.1324], ["N", 1.0, 0.3333, 0.1324], ["Ga", 0.1667, 0.6667, 0.1769], ["Ga", 0.3333, 1.0, 0.1769], ["Ga", 0.1667, 0.1667, 0.1769], ["Ga", 0.3333, 0.5, 0.1769], ["Ga", 0.5, 0.8333, 0.1769], ["Ga", 0.5, 0.3333, 0.1769], ["Ga", 0.6667, 0.6667, 0.1769], ["Ga", 0.8333, 1.0, 0.1769], ["Ga", 0.6667, 0.1667, 0.1769], ["Ga", 0.8333, 0.5, 0.1769], ["Ga", 0.0, 0.8333, 0.1769], ["Ga", 1.0, 0.3333, 0.1769], ["N", 0.0, 0.5, 0.1914], ["N", 0.1667, 0.8333, 0.1914], ["N", 0.0, 0.0, 0.1914], ["N", 0.1667, 0.3333, 0.1914], ["N", 0.3333, 0.6667, 0.1914], ["N", 0.3333, 0.1667, 0.1914], ["N", 0.5, 0.5, 0.1914], ["N", 0.6667, 0.8333, 0.1914], ["N", 0.5, 0.0, 0.1914], ["N", 0.6667, 0.3333, 0.1914], ["N", 0.8333, 0.6667, 0.1914], ["N", 0.8333, 0.1667, 0.1914], ["Ga", 0.0, 0.5, 0.2358], ["Ga", 0.1667, 0.8333, 0.2358], ["Ga", 0.0, 0.0, 0.2358], ["Ga", 0.1667, 0.3333, 0.2358], ["Ga", 0.3333, 0.6667, 0.2358], ["Ga", 0.3333, 0.1667, 0.2358], ["Ga", 0.5, 0.5, 0.2358], ["Ga", 0.6667, 0.8333, 0.2358], ["Ga", 0.5, 0.0, 0.2358], ["Ga", 0.6667, 0.3333, 0.2358], ["Ga", 0.8333, 0.6667, 0.2358], ["Ga", 0.8333, 0.1667, 0.2358], ["N", 0.1667, 0.6667, 0.2503], ["N", 0.3333, 1.0, 0.2503], ["N", 0.1667, 0.1667, 0.2503], ["N", 0.3333, 0.5, 0.2503], ["N", 0.5, 0.8333, 0.2503], ["N", 0.5, 0.3333, 0.2503], ["N", 0.6667, 0.6667, 0.2503], ["N", 0.8333, 1.0, 0.2503], ["N", 0.6667, 0.1667, 0.2503], ["N", 0.8333, 0.5, 0.2503], ["N", 0.0, 0.8333, 0.2503], ["N", 1.0, 0.3333, 0.2503], ["H", 0.3333, 1.0, 0.2735], ["H", 0.1667, 0.1667, 0.2735], ["H", 0.3333, 0.5, 0.2735], ["H", 0.5, 0.8333, 0.2735], ["H", 0.6667, 0.6667, 0.2735], ["H", 0.6667, 0.1667, 0.2735], ["H", 0.8333, 0.5, 0.2735], ["H", 0.0, 0.8333, 0.2735], ["H", 1.0, 0.3333, 0.2735], ["O", 0.4914, 0.453, 0.9584], ["Hf", 0.0796, 0.3922, 0.9246], ["O", 0.6965, 0.1684, 0.801], ["O", 0.6362, 0.3278, 0.7694], ["N", 0.5146, 0.5468, 0.6817], ["O", 0.0471, 0.785, 0.902], ["O", 0.9248, 0.97, 0.7837], ["O", 0.6573, 0.8358, 0.9551], ["O", 0.8907, 0.9035, 0.9046], ["O", 0.1754, 0.323, 0.9587], ["O", 0.8947, 0.4616, 0.737], ["O", 0.7255, 0.1812, 0.8659], ["Hf", 0.361, 0.9004, 0.8198], ["Hf", 0.6538, 0.4728, 0.9311], ["Hf", 0.0675, 0.163, 0.8699], ["N", 0.1317, 0.5774, 0.788], ["O", 0.227, 0.0974, 0.9103], ["O", 0.4836, 0.0123, 0.9573], ["B", 0.944, 0.0811, 0.692], ["B", 0.233, 0.4342, 0.7377], ["O", 0.2146, 0.3272, 0.9023], ["Hf", 0.0555, 0.1675, 0.7612], ["N", 0.3933, 0.2973, 0.7974], ["Hf", 0.7173, 0.0532, 0.8332], ["O", 0.3304, 0.1449, 0.9626], ["O", 0.4771, 0.3671, 0.9041], ["Hf", 0.4701, 0.2309, 0.8682], ["Hf", 0.9016, 0.7847, 0.8664], ["B", 0.5921, 0.9255, 0.6933], ["O", 0.1797, 0.066, 0.768], ["Hf", 0.6531, 0.5255, 0.7678], ["O", 0.6401, 0.3713, 0.8499], ["B", 0.6458, 0.5768, 0.6947], ["O", 0.6399, 0.9822, 0.9124], ["O", 0.9722, 0.259, 0.7869], ["O", 0.3827, 0.7489, 0.7872], ["O", 0.4465, 0.375, 0.7465], ["O", 0.8888, 0.0612, 0.8477], ["O", 0.8387, 0.5488, 0.7876], ["Hf", 0.1838, 0.879, 0.748], ["N", 0.5112, 0.6534, 0.8943], ["N", 0.6984, 0.5801, 0.7247], ["O", 0.3515, 0.5259, 0.7234], ["O", 0.9562, 0.1874, 0.9074], ["B", 0.5866, 0.1484, 0.6953], ["O", 0.7251, 0.3611, 0.9081], ["O", 0.9999, 0.7773, 0.7315], ["O", 0.6797, 0.28, 0.682], ["N", 0.2372, 0.376, 0.7677], ["O", 0.4838, 0.5434, 0.7829], ["Hf", 0.8294, 0.3518, 0.7796], ["B", 0.7797, 0.8769, 0.785], ["O", 0.1528, 0.1912, 0.8176], ["Hf", 0.47, 0.7758, 0.9242], ["O", 0.5883, 0.9131, 0.7244], ["O", 0.9858, 0.0056, 0.6764], ["B", 0.638, 0.6728, 0.882], ["Hf", 0.6153, 0.0332, 0.7589], ["O", 0.1413, 0.8537, 0.9593], ["O", 0.5202, 0.8819, 0.8376], ["O", 0.352, 0.5588, 0.831], ["Hf", 0.8873, 0.6034, 0.7104], ["Hf", 0.4323, 0.1944, 0.7573], ["O", 0.894, 0.1672, 0.6784], ["Hf", 0.9149, 0.3274, 0.7089], ["O", 0.8153, 0.6432, 0.9576], ["Hf", 0.1344, 0.4157, 0.8091], ["O", 0.4261, 0.0126, 0.7773], ["B", 0.3006, 0.2624, 0.8212], ["B", 0.2736, 0.028, 0.6902], ["O", 0.6491, 0.3173, 0.9601], ["Hf", 0.8178, 0.0071, 0.931], ["Hf", 0.3142, 0.2827, 0.9355], ["O", 0.2917, 0.0442, 0.7216], ["O", 0.9604, 0.0935, 0.7227], ["Hf", 0.6491, 0.1675, 0.9301], ["O", 0.3627, 0.6716, 0.9589], ["O", 0.1991, 0.8937, 0.6792], ["O", 0.3148, 0.826, 0.9097], ["O", 0.0749, 0.983, 0.8566], ["O", 0.0216, 0.4708, 0.9575], ["O", 0.2036, 0.7371, 0.8445], ["Hf", 0.336, 0.489, 0.8734], ["O", 0.6495, 0.8602, 0.6775], ["O", 0.9334, 0.7814, 0.8214], ["Hf", 0.0812, 0.9736, 0.8102], ["O", 0.7948, 0.2024, 0.7436], ["O", 0.372, 0.0598, 0.8409], ["O", 0.6915, 0.7308, 0.8537], ["O", 0.9354, 0.616, 0.8591], ["N", 0.5496, 0.0192, 0.6792], ["O", 0.7631, 0.6055, 0.6742], ["Hf", 0.9622, 0.8212, 0.9384], ["Hf", 0.1365, 0.6729, 0.8864], ["N", 0.6829, 0.925, 0.7898], ["O", 0.9596, 0.981, 0.9604], ["O", 0.9899, 0.4668, 0.8942], ["O", 0.3321, 0.1512, 0.6755], ["O", 0.8009, 0.1539, 0.958], ["O", 0.3293, 0.613, 0.6771], ["O", 0.722, 0.7347, 0.7867], ["O", 0.3322, 0.2957, 0.8525], ["O", 0.1629, 0.8473, 0.7957], ["O", 0.2445, 0.7393, 0.7453], ["B", 0.3994, 0.5643, 0.6937], ["O", 0.5502, 0.1448, 0.7254], ["Hf", 0.3074, 0.9897, 0.9306], ["Hf", 0.5314, 0.7167, 0.808], ["Hf", 0.0082, 0.6403, 0.8141], ["O", 0.2435, 0.5706, 0.9012], ["O", 0.0998, 0.3724, 0.7251], ["O", 0.1206, 0.3589, 0.8537], ["Hf", 0.8172, 0.3861, 0.865], ["B", 0.2516, 0.6812, 0.772], ["O", 0.4794, 0.1187, 0.9043], ["B", 0.3813, 0.3951, 0.7742], ["O", 0.9638, 0.4957, 0.6803], ["O", 0.728, 0.6347, 0.8977], ["O", 0.9316, 0.4209, 0.824]]}, "structure_after_r2scan": {"lattice_angstrom": [[9.567, 5.524, 0.0], [-9.567, 5.524, 0.0], [0.0, 0.0, 44.057]], "sites_fractional": [["Ga", 0.9997, 0.5024, 0.6384], ["Ga", 0.1787, 0.8459, 0.6385], ["Ga", 0.9986, 0.9981, 0.6359], ["Ga", 0.171, 0.3345, 0.6287], ["Ga", 0.3384, 0.6644, 0.6385], ["Ga", 0.3393, 0.1697, 0.6349], ["Ga", 0.5085, 0.5088, 0.6397], ["Ga", 0.6655, 0.8375, 0.6373], ["Ga", 0.511, 0.004, 0.6384], ["Ga", 0.6684, 0.3282, 0.6392], ["Ga", 0.8288, 0.6641, 0.634], ["Ga", 0.8386, 0.1649, 0.636], ["N", 0.1703, 0.6701, 0.6254], ["N", 0.3446, 0.005, 0.6215], ["N", 0.1674, 0.1653, 0.6213], ["N", 0.3392, 0.4995, 0.6216], ["N", 0.4971, 0.8322, 0.6222], ["N", 0.5072, 0.3404, 0.6237], ["N", 0.668, 0.6737, 0.6213], ["N", 0.8345, 0.9999, 0.6211], ["N", 0.6763, 0.1699, 0.6216], ["N", 0.833, 0.4967, 0.6224], ["N", 0.0034, 0.8325, 0.6233], ["N", 0.0041, 0.338, 0.6224], ["Ga", 0.1676, 0.6677, 0.5795], ["Ga", 0.3355, 0.0, 0.578], ["Ga", 0.1667, 0.1649, 0.5768], ["Ga", 0.3367, 0.5023, 0.5773], ["Ga", 0.4996, 0.8338, 0.5785], ["Ga", 0.5024, 0.3356, 0.579], ["Ga", 0.6662, 0.668, 0.5778], ["Ga", 0.8324, 0.9993, 0.5776], ["Ga", 0.6672, 0.167, 0.5781], ["Ga", 0.8325, 0.4982, 0.5783], ["Ga", 0.0008, 0.833, 0.5784], ["Ga", 0.9984, 0.334, 0.5773], ["N", 0.0, 0.5, 0.5634], ["N", 0.1667, 0.8333, 0.5634], ["N", 0.0, 0.0, 0.5634], ["N", 0.1667, 0.3333, 0.5634], ["N", 0.3333, 0.6667, 0.5634], ["N", 0.3333, 0.1667, 0.5634], ["N", 0.5, 0.5, 0.5634], ["N", 0.6667, 0.8333, 0.5634], ["N", 0.5, 0.0, 0.5634], ["N", 0.6667, 0.3333, 0.5634], ["N", 0.8333, 0.6667, 0.5634], ["N", 0.8333, 0.1667, 0.5634], ["Ga", 0.0, 0.5, 0.5189], ["Ga", 0.1667, 0.8333, 0.5189], ["Ga", 0.0, 0.0, 0.5189], ["Ga", 0.1667, 0.3333, 0.5189], ["Ga", 0.3333, 0.6667, 0.5189], ["Ga", 0.3333, 0.1667, 0.5189], ["Ga", 0.5, 0.5, 0.5189], ["Ga", 0.6667, 0.8333, 0.5189], ["Ga", 0.5, 0.0, 0.5189], ["Ga", 0.6667, 0.3333, 0.5189], ["Ga", 0.8333, 0.6667, 0.5189], ["Ga", 0.8333, 0.1667, 0.5189], ["N", 0.1667, 0.6667, 0.5044], ["N", 0.3333, 1.0, 0.5044], ["N", 0.1667, 0.1667, 0.5044], ["N", 0.3333, 0.5, 0.5044], ["N", 0.5, 0.8333, 0.5044], ["N", 0.5, 0.3333, 0.5044], ["N", 0.6667, 0.6667, 0.5044], ["N", 0.8333, 1.0, 0.5044], ["N", 0.6667, 0.1667, 0.5044], ["N", 0.8333, 0.5, 0.5044], ["N", 0.0, 0.8333, 0.5044], ["N", 1.0, 0.3333, 0.5044], ["Ga", 0.1667, 0.6667, 0.46], ["Ga", 0.3333, 1.0, 0.46], ["Ga", 0.1667, 0.1667, 0.46], ["Ga", 0.3333, 0.5, 0.46], ["Ga", 0.5, 0.8333, 0.46], ["Ga", 0.5, 0.3333, 0.46], ["Ga", 0.6667, 0.6667, 0.46], ["Ga", 0.8333, 1.0, 0.46], ["Ga", 0.6667, 0.1667, 0.46], ["Ga", 0.8333, 0.5, 0.46], ["Ga", 0.0, 0.8333, 0.46], ["Ga", 1.0, 0.3333, 0.46], ["N", 0.0, 0.5, 0.4455], ["N", 0.1667, 0.8333, 0.4455], ["N", 0.0, 0.0, 0.4455], ["N", 0.1667, 0.3333, 0.4455], ["N", 0.3333, 0.6667, 0.4455], ["N", 0.3333, 0.1667, 0.4455], ["N", 0.5, 0.5, 0.4455], ["N", 0.6667, 0.8333, 0.4455], ["N", 0.5, 0.0, 0.4455], ["N", 0.6667, 0.3333, 0.4455], ["N", 0.8333, 0.6667, 0.4455], ["N", 0.8333, 0.1667, 0.4455], ["Ga", 0.0, 0.5, 0.401], ["Ga", 0.1667, 0.8333, 0.401], ["Ga", 0.0, 0.0, 0.401], ["Ga", 0.1667, 0.3333, 0.401], ["Ga", 0.3333, 0.6667, 0.401], ["Ga", 0.3333, 0.1667, 0.401], ["Ga", 0.5, 0.5, 0.401], ["Ga", 0.6667, 0.8333, 0.401], ["Ga", 0.5, 0.0, 0.401], ["Ga", 0.6667, 0.3333, 0.401], ["Ga", 0.8333, 0.6667, 0.401], ["Ga", 0.8333, 0.1667, 0.401], ["N", 0.1667, 0.6667, 0.3865], ["N", 0.3333, 1.0, 0.3865], ["N", 0.1667, 0.1667, 0.3865], ["N", 0.3333, 0.5, 0.3865], ["N", 0.5, 0.8333, 0.3865], ["N", 0.5, 0.3333, 0.3865], ["N", 0.6667, 0.6667, 0.3865], ["N", 0.8333, 1.0, 0.3865], ["N", 0.6667, 0.1667, 0.3865], ["N", 0.8333, 0.5, 0.3865], ["N", 0.0, 0.8333, 0.3865], ["N", 1.0, 0.3333, 0.3865], ["H", 0.3333, 1.0, 0.3634], ["H", 0.1667, 0.1667, 0.3634], ["H", 0.3333, 0.5, 0.3634], ["H", 0.5, 0.8333, 0.3634], ["H", 0.6667, 0.6667, 0.3634], ["H", 0.6667, 0.1667, 0.3634], ["H", 0.8333, 0.5, 0.3634], ["H", 0.0, 0.8333, 0.3634], ["H", 1.0, 0.3333, 0.3634], ["Ga", 0.0015, 0.4965, 0.9979], ["Ga", 0.1612, 0.833, 0.0011], ["Ga", 0.9933, 0.0003, 0.0023], ["Ga", 0.1647, 0.3325, 0.0006], ["Ga", 0.3334, 0.6671, 0.9988], ["Ga", 0.3326, 0.1632, 0.0037], ["Ga", 0.4952, 0.4957, 0.9999], ["Ga", 0.661, 0.8329, 0.9973], ["Ga", 0.4955, 0.9995, 0.9992], ["Ga", 0.6615, 0.3309, 0.0013], ["Ga", 0.8271, 0.6607, 0.0011], ["Ga", 0.8272, 0.1668, 0.0003], ["N", 0.1648, 0.6666, 0.0134], ["N", 0.3294, 0.9947, 0.0157], ["N", 0.1635, 0.1643, 0.0152], ["N", 0.3316, 0.4997, 0.0145], ["N", 0.4987, 0.8353, 0.014], ["N", 0.4978, 0.333, 0.0163], ["N", 0.6619, 0.6659, 0.0133], ["N", 0.8254, 0.9988, 0.0147], ["N", 0.661, 0.1648, 0.015], ["N", 0.834, 0.4975, 0.0138], ["N", 0.9925, 0.8304, 0.0149], ["N", 0.9969, 0.3295, 0.0146], ["Ga", 0.1667, 0.6663, 0.0581], ["Ga", 0.3335, 0.9988, 0.0595], ["Ga", 0.1661, 0.1668, 0.0593], ["Ga", 0.3334, 0.5004, 0.0586], ["Ga", 0.5002, 0.8339, 0.0582], ["Ga", 0.5004, 0.3341, 0.0597], ["Ga", 0.6657, 0.6672, 0.0583], ["Ga", 0.8311, 0.9996, 0.0588], ["Ga", 0.6656, 0.1659, 0.059], ["Ga", 0.8342, 0.4996, 0.0585], ["Ga", 0.9991, 0.8328, 0.0592], ["Ga", 0.9995, 0.3328, 0.0587], ["N", 0.0, 0.5, 0.0735], ["N", 0.1667, 0.8333, 0.0735], ["N", 0.0, 0.0, 0.0735], ["N", 0.1667, 0.3333, 0.0735], ["N", 0.3333, 0.6667, 0.0735], ["N", 0.3333, 0.1667, 0.0735], ["N", 0.5, 0.5, 0.0735], ["N", 0.6667, 0.8333, 0.0735], ["N", 0.5, 0.0, 0.0735], ["N", 0.6667, 0.3333, 0.0735], ["N", 0.8333, 0.6667, 0.0735], ["N", 0.8333, 0.1667, 0.0735], ["Ga", 0.0, 0.5, 0.1179], ["Ga", 0.1667, 0.8333, 0.1179], ["Ga", 0.0, 0.0, 0.1179], ["Ga", 0.1667, 0.3333, 0.1179], ["Ga", 0.3333, 0.6667, 0.1179], ["Ga", 0.3333, 0.1667, 0.1179], ["Ga", 0.5, 0.5, 0.1179], ["Ga", 0.6667, 0.8333, 0.1179], ["Ga", 0.5, 0.0, 0.1179], ["Ga", 0.6667, 0.3333, 0.1179], ["Ga", 0.8333, 0.6667, 0.1179], ["Ga", 0.8333, 0.1667, 0.1179], ["N", 0.1667, 0.6667, 0.1324], ["N", 0.3333, 1.0, 0.1324], ["N", 0.1667, 0.1667, 0.1324], ["N", 0.3333, 0.5, 0.1324], ["N", 0.5, 0.8333, 0.1324], ["N", 0.5, 0.3333, 0.1324], ["N", 0.6667, 0.6667, 0.1324], ["N", 0.8333, 1.0, 0.1324], ["N", 0.6667, 0.1667, 0.1324], ["N", 0.8333, 0.5, 0.1324], ["N", 0.0, 0.8333, 0.1324], ["N", 1.0, 0.3333, 0.1324], ["Ga", 0.1667, 0.6667, 0.1769], ["Ga", 0.3333, 1.0, 0.1769], ["Ga", 0.1667, 0.1667, 0.1769], ["Ga", 0.3333, 0.5, 0.1769], ["Ga", 0.5, 0.8333, 0.1769], ["Ga", 0.5, 0.3333, 0.1769], ["Ga", 0.6667, 0.6667, 0.1769], ["Ga", 0.8333, 1.0, 0.1769], ["Ga", 0.6667, 0.1667, 0.1769], ["Ga", 0.8333, 0.5, 0.1769], ["Ga", 0.0, 0.8333, 0.1769], ["Ga", 1.0, 0.3333, 0.1769], ["N", 0.0, 0.5, 0.1914], ["N", 0.1667, 0.8333, 0.1914], ["N", 0.0, 0.0, 0.1914], ["N", 0.1667, 0.3333, 0.1914], ["N", 0.3333, 0.6667, 0.1914], ["N", 0.3333, 0.1667, 0.1914], ["N", 0.5, 0.5, 0.1914], ["N", 0.6667, 0.8333, 0.1914], ["N", 0.5, 0.0, 0.1914], ["N", 0.6667, 0.3333, 0.1914], ["N", 0.8333, 0.6667, 0.1914], ["N", 0.8333, 0.1667, 0.1914], ["Ga", 0.0, 0.5, 0.2358], ["Ga", 0.1667, 0.8333, 0.2358], ["Ga", 0.0, 0.0, 0.2358], ["Ga", 0.1667, 0.3333, 0.2358], ["Ga", 0.3333, 0.6667, 0.2358], ["Ga", 0.3333, 0.1667, 0.2358], ["Ga", 0.5, 0.5, 0.2358], ["Ga", 0.6667, 0.8333, 0.2358], ["Ga", 0.5, 0.0, 0.2358], ["Ga", 0.6667, 0.3333, 0.2358], ["Ga", 0.8333, 0.6667, 0.2358], ["Ga", 0.8333, 0.1667, 0.2358], ["N", 0.1667, 0.6667, 0.2503], ["N", 0.3333, 1.0, 0.2503], ["N", 0.1667, 0.1667, 0.2503], ["N", 0.3333, 0.5, 0.2503], ["N", 0.5, 0.8333, 0.2503], ["N", 0.5, 0.3333, 0.2503], ["N", 0.6667, 0.6667, 0.2503], ["N", 0.8333, 1.0, 0.2503], ["N", 0.6667, 0.1667, 0.2503], ["N", 0.8333, 0.5, 0.2503], ["N", 0.0, 0.8333, 0.2503], ["N", 1.0, 0.3333, 0.2503], ["H", 0.3333, 1.0, 0.2735], ["H", 0.1667, 0.1667, 0.2735], ["H", 0.3333, 0.5, 0.2735], ["H", 0.5, 0.8333, 0.2735], ["H", 0.6667, 0.6667, 0.2735], ["H", 0.6667, 0.1667, 0.2735], ["H", 0.8333, 0.5, 0.2735], ["H", 0.0, 0.8333, 0.2735], ["H", 1.0, 0.3333, 0.2735], ["O", 0.4968, 0.4618, 0.9584], ["Hf", 0.091, 0.4069, 0.9247], ["O", 0.7126, 0.1823, 0.8009], ["O", 0.6553, 0.3427, 0.7699], ["N", 0.5303, 0.5535, 0.682], ["O", 0.0585, 0.8006, 0.9019], ["O", 0.9412, 0.9905, 0.7831], ["O", 0.6584, 0.8464, 0.955], ["O", 0.8973, 0.9172, 0.904], ["O", 0.1824, 0.3307, 0.9589], ["O", 0.9213, 0.4671, 0.7371], ["O", 0.698, 0.1976, 0.8637], ["Hf", 0.374, 0.9124, 0.8204], ["Hf", 0.6586, 0.4839, 0.9306], ["Hf", 0.079, 0.1755, 0.8716], ["N", 0.1549, 0.5976, 0.7899], ["O", 0.2128, 0.0995, 0.9124], ["O", 0.4851, 0.0152, 0.9568], ["B", 0.9528, 0.0921, 0.6915], ["B", 0.269, 0.4559, 0.7405], ["O", 0.223, 0.339, 0.9029], ["Hf", 0.0804, 0.1907, 0.7614], ["N", 0.4045, 0.2945, 0.7988], ["Hf", 0.723, 0.0683, 0.8343], ["O", 0.3397, 0.1542, 0.9624], ["O", 0.4831, 0.3794, 0.9033], ["Hf", 0.5041, 0.2516, 0.8669], ["Hf", 0.9131, 0.7983, 0.8658], ["B", 0.6041, 0.9352, 0.6938], ["O", 0.1917, 0.0779, 0.7667], ["Hf", 0.6745, 0.5415, 0.7684], ["O", 0.6652, 0.4151, 0.8496], ["B", 0.6627, 0.5821, 0.6948], ["O", 0.6472, 0.9952, 0.9113], ["O", 0.9958, 0.2813, 0.7862], ["O", 0.4073, 0.7624, 0.7875], ["O", 0.4678, 0.3907, 0.749], ["O", 0.897, 0.0906, 0.8504], ["O", 0.8628, 0.5664, 0.7859], ["Hf", 0.2001, 0.8886, 0.7481], ["N", 0.5247, 0.6689, 0.895], ["N", 0.7157, 0.5823, 0.7244], ["O", 0.3841, 0.5509, 0.7257], ["O", 0.9638, 0.2021, 0.9087], ["B", 0.5904, 0.1571, 0.6954], ["O", 0.725, 0.3693, 0.9069], ["O", 0.0186, 0.7778, 0.7307], ["O", 0.6548, 0.286, 0.6805], ["N", 0.2656, 0.3974, 0.7705], ["O", 0.5096, 0.5487, 0.7886], ["Hf", 0.8463, 0.3643, 0.78], ["B", 0.7965, 0.8964, 0.7852], ["O", 0.1648, 0.2041, 0.8176], ["Hf", 0.4758, 0.7864, 0.9245], ["O", 0.6072, 0.9263, 0.7249], ["O", 0.9866, 0.0082, 0.6769], ["B", 0.6501, 0.6879, 0.8824], ["Hf", 0.6294, 0.0425, 0.7597], ["O", 0.1422, 0.8606, 0.9596], ["O", 0.5311, 0.8932, 0.8386], ["O", 0.3674, 0.5721, 0.8323], ["Hf", 0.9025, 0.6028, 0.7105], ["Hf", 0.4504, 0.2076, 0.7583], ["O", 0.9023, 0.1766, 0.6773], ["Hf", 0.9472, 0.3286, 0.7121], ["O", 0.8206, 0.6525, 0.9575], ["Hf", 0.1564, 0.4338, 0.8106], ["O", 0.4408, 0.0248, 0.7779], ["B", 0.3119, 0.2668, 0.8225], ["B", 0.2776, 0.0329, 0.6902], ["O", 0.6547, 0.3277, 0.9596], ["Hf", 0.8231, 0.0188, 0.9305], ["Hf", 0.32, 0.2906, 0.9354], ["O", 0.3086, 0.0507, 0.7211], ["O", 0.9787, 0.1231, 0.7217], ["Hf", 0.6492, 0.1749, 0.9299], ["O", 0.3621, 0.6769, 0.9584], ["O", 0.2061, 0.8979, 0.679], ["O", 0.322, 0.838, 0.9096], ["O", 0.0797, 0.9962, 0.8558], ["O", 0.0275, 0.4788, 0.9579], ["O", 0.2153, 0.7544, 0.8454], ["Hf", 0.3514, 0.4987, 0.8742], ["O", 0.6567, 0.8663, 0.6776], ["O", 0.946, 0.7955, 0.8208], ["Hf", 0.0938, 0.9875, 0.8093], ["O", 0.8109, 0.2096, 0.7445], ["O", 0.3959, 0.0756, 0.8413], ["O", 0.7007, 0.7429, 0.8534], ["O", 0.9492, 0.6315, 0.8591], ["N", 0.5602, 0.0278, 0.6799], ["O", 0.7814, 0.6157, 0.6743], ["Hf", 0.9651, 0.8308, 0.9376], ["Hf", 0.1475, 0.6862, 0.8867], ["N", 0.6995, 0.9411, 0.7924], ["O", 0.9582, 0.9853, 0.9607], ["O", 0.998, 0.4802, 0.8949], ["O", 0.3222, 0.1545, 0.6754], ["O", 0.8008, 0.1603, 0.9582], ["O", 0.3426, 0.6167, 0.678], ["O", 0.7395, 0.7541, 0.7844], ["O", 0.3447, 0.2993, 0.8534], ["O", 0.1769, 0.8623, 0.7957], ["O", 0.266, 0.7539, 0.7464], ["B", 0.42, 0.5761, 0.6949], ["O", 0.5684, 0.1563, 0.7264], ["Hf", 0.3055, 0.997, 0.93], ["Hf", 0.5527, 0.7298, 0.8101], ["Hf", 0.0248, 0.6558, 0.8141], ["O", 0.2562, 0.5838, 0.9008], ["O", 0.1371, 0.3842, 0.7268], ["O", 0.1357, 0.3716, 0.8547], ["Hf", 0.8303, 0.4067, 0.8647], ["B", 0.2751, 0.6973, 0.7732], ["O", 0.4778, 0.1325, 0.9055], ["B", 0.4038, 0.4048, 0.778], ["O", 0.9687, 0.4826, 0.6803], ["O", 0.7411, 0.65, 0.8978], ["O", 0.9456, 0.4352, 0.8244]]}, "definitions": "The barrier for holes is the channel's valence edge less the insulator's, and that for electrons is the insulator's conduction edge less the channel's. By our own rule, the glass's valence edge passes over one filled level for every 20 anions, which in oxides usually puts it 0.2 to 0.7 eV under the highest, and with nitrogen can put it further. Its conduction edge passes over up to as many empty levels that are spread over fewer than ten atoms.", "run_times": ["r²SCAN and HSE06 on the channel's crystal (4 atoms): 11 s on 16 vCPUs (Intel Xeon).", "melt, quench and vibrations of the glass with PET-MAD, 6 runs (110 atoms): 1,158 to 2,225 s each on 4 vCPUs (AMD EPYC, Intel Xeon).", "r²SCAN relaxation of the glass in the DFT code, 6 runs (110 atoms): 190 to 702 s each on 16 vCPUs (AMD EPYC, Intel Xeon).", "levels of the glass in the DFT code, once with HSE06 and twice with dielectric-dependent PBE0, 6 runs (110 atoms): 440 to 835 s each on 16 vCPUs (AMD EPYC, Intel Xeon).", "melt and quench of the insulator on the channel with PET-MAD, 10 runs (287 atoms): 635 to 1,714 s each on 16 vCPUs (AMD EPYC, Intel Xeon).", "r²SCAN relaxation of the stack in the DFT code, 10 runs (377 atoms): 452 to 825 s each on 16 vCPUs (AMD EPYC, Intel Xeon)."]}